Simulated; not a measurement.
{"step": "Si(CH3)2* → SiCH3* + CH3*", "face": "Co(0001)", "about": "Part of a network of reactions for the thermal atomic layer deposition of Co on itself. The slab was cut from the crystal at rev-vdW-DF2's lattice (a = 2.478, c = 4.003 Å), and is 6.0 Å thick, with its lowest 50% of atoms held. It's a magnet in rev-vdW-DF2, with up to 1.7 μB on an atom, and the learned potentials that proposed its structures take no spin. In rev-vdW-DF2's tests of this slab with Cl, CO and an adatom, a finer k-mesh than the energies' moved an energy of adsorption by up to 0.02 eV (1.2%), a wider cell (where the site was the same) by 0.01 eV (0.7%), and more held layers by 0.02 eV (0.9%), where the percentages are of those energies' mean size. r²SCAN+rVV10 makes the clean slab a stronger magnet than rev-vdW-DF2 does (1.80 μB an atom against 1.67), and can stand apart on it: counted from CH₄ and H₂, it puts a C atom 0.67 eV higher, against at most 0.13 on the pure metals without spin.", "method": "Plane-wave PAW DFT in our DFT code. rev-vdW-DF2 made the structures and vibrations, from starts that learned potentials proposed, and r²SCAN+rVV10, optB88-vdW and RPBE are single points on those structures. optB88-vdW is close kin to rev-vdW-DF2, so their agreement shows little, and RPBE has no dispersion, so it binds large fragments too weakly. A star marks what is adsorbed. Each fragment is alone in its cell on a clean face, where a film that grows is crowded and rough. Energies are electronic, with no zero-point energy unless they say so. The slab is Co64, with its lowest 32 atoms held, in a cell of 0.85 nm² by 22.5 Å, with a dipole correction. Its k-mesh is 2×2 shifted for structures and 3×3 shifted for energies, which are extrapolated from a Gaussian smearing of 0.2 eV. Each energy had a search for lower electronic states. rev-vdW-DF2's also tested for a magnet, and the other methods have spin only where it found one. Wavenumbers are with the slab held still, so by the reduced mass the stretch of a bond to one of its atoms is too low, by up to about half where that atom is much the lighter. Reactants and products are each at their lowest found, and apart, from runs that aren't among those timed here. Atoms count as bonded within 1.22 times the sum of their covalent radii plus 0.1 Å, and hollows of different stacking aren't told apart.", "search": "The learned potential PET-MAD began 18 scans and 40 guesses with the bonds half made, and refined the lowest, which it also tried at 24 other places. Another learned potential climbed from 32 copies of the lowest tops. DFT tried 3 of the lowest paths, and a lower one may exist. Moves between sites and conformers are taken to be faster than the step. One calculator jumped between all these structures, which is the likely cause of any warning on its trajectory's energy.", "known_errors": ["Against 15 barriers of small molecules on Ru, Rh, Ir and NiAl, derived from measurements (three are those of functionals that match molecular beams, one of them RPBE), the mean absolute error was 0.41 eV (46% of the mean size) in rev-vdW-DF2, 0.50 (55%) in r²SCAN+rVV10, 0.35 (39%) in optB88-vdW and 0.16 (18%) in RPBE. On average rev-vdW-DF2 put the 7 from the gas 0.56 eV (77%) too low, the 5 splittings on the surface 0.29 eV (31%) too low and the 3 recombinations 0.28 eV (22%) too high. In rev-vdW-DF2, 29 differences between them of over 0.2 eV (0.87 on average) were 58% off, and 86% had the right sign. So rev-vdW-DF2 missed our pass mark (0.2 eV and 25%, with differences under 50% off and 85% right in sign). RPBE met it. Trends between faces are barely tested. No measured case had a halogen, a precursor or a large ligand, or was on Mo or a silicide.", "A random 162 steps were searched again on PET-MAD alone, about three times as hard and from another seed. In rev-vdW-DF2 its top was over 0.1 eV lower (about 14% of a typical barrier) in 24, and that much higher in 11. Only 10 of the lower ones were converged saddles that lead to the products, and those were at most 0.5 eV lower.", "As a test of the program alone, VASP made r²SCAN+rVV10 single points on the same structures for 1099 steps of smaller fragments without spin. Its barriers differed from our DFT code's by a mean 0.004 eV (0.6% of their mean size), and by at most 0.03."], "outcome": "The top is a saddle that was converged on DFT's forces, with a negative curvature along its mode. DFT relaxations from its two sides gave the structures before and after it. Those could stop at 0.05 eV/Å, so either may be a shelf and no true minimum.", "top_above_the_reactants_eV": {"rev-vdW-DF2": 0.48, "r²SCAN+rVV10": 0.66, "optB88-vdW": 0.55, "RPBE": 0.69, "range": "0.21 eV, 35% of their mean size (0.18 eV without RPBE)"}, "reaction_energy_eV": {"rev-vdW-DF2": -0.2, "r²SCAN+rVV10": -0.04, "optB88-vdW": -0.07, "RPBE": 0.08, "range": "0.28 eV, of values near zero (0.16 eV without RPBE)", "signs": "differ, but only by RPBE's"}, "rates": {"about": "By transition-state theory, at kT/h over the highest in free energy of the top and the two sides, with no tunnelling, diffusion or count of equivalent paths. Where two fragments meet, a constant is per site, and is to be multiplied by both coverages. The adsorbate's atoms vibrate harmonically on a rigid slab, with imaginary modes and those under 50 cm⁻¹ raised to that, which understates the entropy of what is loosely bound.", "°C": [200, 300, 400], "forward": {"rev-vdW-DF2_zero_point_change_to_the_top_eV": -0.03, "rev-vdW-DF2_prefactor_over_the_top_at_300_°C_per_s": "2.1e+12", "log10_rate_constant_per_s": {"rev-vdW-DF2": [7.5, 8.4, 9.0], "r²SCAN+rVV10": [5.6, 6.8, 7.6], "optB88-vdW": [6.8, 7.8, 8.5], "RPBE": [5.3, 6.5, 7.4], "range": [2.2, 1.9, 1.6], "range_without_RPBE": [1.9, 1.6, 1.4]}}, "backward": {"rev-vdW-DF2_zero_point_change_to_the_top_eV": 0.03, "rev-vdW-DF2_prefactor_over_the_top_at_300_°C_per_s": "6.0e+12", "log10_rate_constant_per_s": {"rev-vdW-DF2": [5.2, 6.5, 7.5], "r²SCAN+rVV10": [4.9, 6.3, 7.3], "optB88-vdW": [5.8, 7.0, 7.9], "RPBE": [5.9, 7.1, 8.0], "range": [1.0, 0.8, 0.7], "range_without_RPBE": [0.9, 0.7, 0.6]}}}, "in_rev-vdW-DF2": {"apart": {"Si(CH3)2*": "Si to 3 Co", "CH3*": "C to 3 Co", "SiCH3*": "Si to 3 Co"}, "along_the_path": {"before": {"eV_against_the_top_on_the_structures_mesh": -0.47, "parting_C1–Si5_Å": 1.9, "bonded": "Si to 3 Co"}, "top": {"eV_against_the_top_on_the_structures_mesh": 0.0, "parting_C1–Si5_Å": 2.36, "bonded": "C to 1 Co; Si to 3 Co"}, "after": {"eV_against_the_top_on_the_structures_mesh": -0.28, "parting_C1–Si5_Å": 3.01, "bonded": "C to 2 Co; H to 1 Co; Si to 3 Co"}}, "at_the_top": {"bonds_to_the_slab_Å": {"C1–Co(s)": [2.11], "Si5–Co(s)": [2.22, 2.22, 2.24]}, "own_bonds_Å": {"C1–H2": 1.1, "C1–H3": 1.1, "C1–H4": 1.11, "C1–Si5": 2.36, "Si5–C6": 1.88, "C6–H7": 1.1, "C6–H8": 1.1, "C6–H9": 1.1}, "bader_charge_e": 0.28, "bader_charges_e": {"C1": -0.37, "H2": 0.01, "H3": 0.01, "H4": 0.01, "Si5": 1.24, "C6": -0.72, "H7": 0.03, "H8": 0.04, "H9": 0.03}, "work_function_eV": {"clean": 5.21, "with_it": 4.36}, "d_band_centre_of_the_bonded_atoms_when_clean_eV": -1.39, "moment_of_the_cell_μB": {"clean": 106.89, "with_it": 104.86}, "largest_move_of_a_slab_atom_Å": 0.2, "wavenumbers_cm-1": "157i 22 95 124 140 190 207 225 303 366 564 700 710 722 770 1173 1219 1374 1377 1392 1401 2767 2932 2943 2996 3024 3031", "structure_Å": "C1 0.00 0.00 2.21; H2 -0.57 -0.72 2.82; H3 0.27 0.88 2.82; H4 0.97 -0.51 2.01; Si5 -2.02 1.10 1.68; C6 -2.43 1.32 3.50; H7 -2.52 0.34 4.00; H8 -3.39 1.85 3.56; H9 -1.66 1.91 4.01; Co(s) -0.57 0.27 0.19; Co(s) -1.85 2.52 -0.01; Co(s) -3.16 0.24 -0.01"}}, "run_times": ["a search for a fragment's poses with the learned potential PET-MAD (73 atoms): 443 s on 16 vCPUs (AMD EPYC).", "a search for a step's saddles with the learned potential PET-MAD (73 atoms): 1,267 s on 16 vCPUs (Intel Xeon).", "rev-vdW-DF2 search for a saddle and its ends in our DFT code, with the learned potential PET-MAD choosing the steps, 2 runs (73 atoms): 918 to 1,115 s each on 16 vCPUs (AMD EPYC, Intel Xeon).", "rev-vdW-DF2 relaxation of a slab in our DFT code (64 atoms): 82 s on 16 vCPUs (Intel Xeon).", "rev-vdW-DF2 single point on a slab in our DFT code, with a search for lower electronic states, 3 runs (64 to 73 atoms): 138 to 294 s each on 16 vCPUs (Intel Xeon).", "r²SCAN+rVV10 single point on a slab in our DFT code, with a search for lower electronic states, 2 runs (64 to 73 atoms): 241 to 550 s each on 16 vCPUs (AMD EPYC, Intel Xeon).", "optB88-vdW single point on a slab in our DFT code, with a search for lower electronic states, 2 runs (64 to 73 atoms): 220 to 277 s each on 16 vCPUs (AMD EPYC, Intel Xeon).", "RPBE single point on a slab in our DFT code, with a search for lower electronic states, 2 runs (64 to 73 atoms): 124 to 145 s each on 16 vCPUs (AMD EPYC).", "searches for saddles and their ends with a learned potential, and not DFT (73 atoms): 15 s on one shared H100.", "rev-vdW-DF2 force constants of an adsorbate by finite differences in our DFT code, 2 runs (73 atoms): 544 to 843 s each on 16 vCPUs (AMD EPYC, Intel Xeon)."]}